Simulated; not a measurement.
{"title": "A matched pair for the selective deposition of Mo: MoO₂Cl₂, with EtOH as the inhibitor, on Mo(110) and on AlN", "precursor": "MoO₂Cl₂ [dichlorodioxomolybdenum]", "inhibitor": "EtOH [ethanol]", "co-reactant": "H₂ [hydrogen]", "series": ["Selective deposition: MoO₂Cl₂ [dichlorodioxomolybdenum], after each inhibitor, on two surfaces. The first is bare Mo(110), and the second is AlN(0001), with NH₂ on three in four of the top Al atoms and NH₃ on the rest", "Selective deposition: MoO₂Cl₂ [dichlorodioxomolybdenum], after EtOH [ethanol], on two surfaces. The first is bare Mo(110), and the second is each member in turn"], "method": "Plane-wave PAW DFT, on periodic slabs. Learned potentials quenched any glass and proposed the poses and paths, and r²SCAN+rVV10 refined the lowest, so it gives the structures, bond lengths and charges. The other functionals' energies are single points on those structures, with hybrids only where the slab has a gap. A lower pose or path may exist, and only a few sorts of first reaction were searched. On a layer those were up to three sorts at what is left of the surface, and one attack on the inhibitor.", "known_errors": "Such calculations failed our test of whether they predict a measured selectivity. A kinetic rule, which we fixed beforehand, turned their energies into a call of growth on one surface, on the other, or with no selectivity. It was right for 22 of 50 published cases (44%), where always saying “no selectivity” is right for 25. Of the 25 selective cases it got 6 and had 3 backwards, and it called 9 of the other 25 selective. Where all the functionals agreed it was right for 19 of 38. On 24 further cases it got 11, as does that same guess. This tests the slabs, the energies and that rule together, and says nothing of any one energy's accuracy. The simpler comparisons of rates that are given here weren't tested themselves, and neither they nor the methods' agreement should be read as a forecast of whether or where a film grows. Each surface is one small, ideal patch, which is taken to stay as it is. A rate is that of the most reactive site that was found, however scarce, so a face with few such sites can seem as reactive as one with many. Steps, grain boundaries, dirt, later reactions, the precursor's decomposition in the gas and the growth of nuclei are left out, so a ratio of first steps' rates isn't a film's selectivity. This method's transition states missed our check against measurements: r²SCAN+rVV10 put 18 of 19, mostly of small molecules on silicon and metals, lower against the gas than experiments do, and was off by 0.38 eV on average (76% of their mean size, or 3.7 decades in a rate at 250 °C), and rev-vdW-DF2 by 0.30 eV (59%). A second check judged r²SCAN+rVV10's mean errors by pass marks that we fixed beforehand. Its measurements are mostly of small molecules, and its desorptions mostly of weakly bound ones, near 200 K. The 55 free-energy barriers to desorption from metals were 22% off, mostly too high, which passes, but is no better than guessing one value for all (rev-vdW-DF2 was 30% off, mostly too low, and misses). Without Au and Ag r²SCAN+rVV10's error is 32%, which would miss. The 31 on bare oxides and graphite were 18% off, which passes (rev-vdW-DF2 was 29% off, and misses). The 20 prefactors of desorption were 1.5 decades off, mostly too high, which only just passes, but is no better than guessing one value for all. The 16 free-energy barriers to a first reaction on metals were 26% off, mostly too low, which misses (rev-vdW-DF2 was 26% off, mostly too low, and misses). The 14 free-energy barriers to a layer's decomposition on metals were 51% off, mostly too high, which misses, and is no better than guessing one value for all (rev-vdW-DF2 was 50% off, and misses). The worst was four times too high, in a perfect layer that left its fragments no free site, and 3 more layers gave no value. The 10 chances that a precursor reacts at a collision were 4.2 decades off, too high in 8, which misses, and is no better than guessing one value for all (rev-vdW-DF2 was 4.0 decades off, too high in 8, and misses). About half of those references are our estimates from the dose that saturates a face, whereas the calculation is for its best site. The 12 chances that H₂ or CH₄ reacts at a collision with a metal were 1.6 decades off, too high in 12, which passes (rev-vdW-DF2 was 1.0 decades off, too high in 10, and passes). The 43 full layers' densities were 27% off, which misses. On metals the outcome was right for 42 of 43 molecules that react on heating, and 18 of 27 that leave whole, which misses. Another 5 of its slowest cases hadn't ended. No rate was checked for a precursor of Mo, Ru or Hf, on a native oxide, or for any precursor on a layer.", "definitions": "Energies are electronic ones, in eV, with no zero-point term. A binding energy, a top and a reaction energy count from the surface and the molecule apart, and are negative where they lie lower. A reaction's top is its highest saddle, or what stands in for one, and its products may lie higher still. Its barrier is that top above the whole molecule's bound state, as it's given. No barrier was searched between that state and the gas or a path's start, so the desorption barrier is taken as the binding's size. A reaction's values are those of the site where its path was followed, and its product may lie lower at another. A table of the fastest reaction's rates takes each method's own fastest at each temperature. Where an earlier saddle is given, though, it does lie between the gas and the bound state, and the top is the highest after it. But on a layer each reaction's way in from the gas was followed too, and gives the top where it's the harder step. A layer's loss counts from the intact layer, with any co-reactant apart. It's that of one of the better-held molecules, so a weaker one may go sooner, and the last ones later. A method that has no value for it is given r²SCAN+rVV10's in the fates. Those and the uptakes are a freshly dosed layer's, before any co-reactant. A star marks what is bound to the surface, and ·H a molecule or ligand that has taken up a hydrogen.", "rates": {"about": "Rates are by transition-state theory, from each named method's energies on r²SCAN+rVV10's structures, with a value for each temperature. The spread is the range of the methods' logarithms. rev-vdW-DF2 and optB88-vdW are close kin, so their agreement shows little. Gases are ideal, with their translation, rigid rotation, symmetry number and spin. Calculated vibrations are r²SCAN+rVV10's harmonic ones, of the whole molecule and of the surface's light atoms that it engages. A small imaginary one counts as real, and any under 50 cm⁻¹ is raised to that. Vibrations from the clean face are r²SCAN+rVV10's harmonic ones for the same sort of state without the inhibitor, so they leave out any entropy that crowding takes. Estimated vibrations come from a rule of ours, which turns a gas's rigid motions into soft vibrations and is fitted to calculated ones, so their prefactors are only typical ones. On 919 calculated states, most of them outside that fit, it misses the free energy's thermal part by 12% on average (about 13-fold in a rate at 280 °C), and by far more with bulky ligands, so it's shifted to match a like calculated state where there is one. Every site is taken to cover 0.2 nm², to match the calculated one, to ignore its neighbours and to trap each molecule that strikes it while it's empty. Desorption follows from that by detailed balance. Where an earlier saddle lies between the gas and the bound molecule, desorption has to cross that too. “At once” marks a constant over kT/h, about 10¹³ s⁻¹, where this theory fails and no spread is given. A reaction's rate is how fast an unreacted site is converted for good, if that were its only reaction. A product can fall back until its by-product leaves, or until a further step uses it up, which is assumed to take a second. Only the time that a site spends unreacted is counted, unless a reaction's note says otherwise, so a rate can exceed that step's. A reaction with no barrier, whose product lies below the bound molecule, is taken straight from the gas, with no wait as that molecule, so its rate is an upper limit. A layer's group that leaves as a molecule counts as lost only once it's in the gas. An H atom that splits off an arriving molecule on a metal is assumed not to return. The rate includes the wait for a molecule, so it can't exceed the collisions, and methods that all reach that limit may still differ on the barrier. Tunnelling, other conformers and a weakly bound molecule's free gliding are left out, so the spread isn't the whole error. These are single steps on an ideal face, and not rates of growth.", "celsius": [250, 400, 550], "pressures_Pa": {"precursor": 10, "inhibitor": 100, "co-reactant": 100}}, "surfaces": {"Mo(110)": {"is": "bare Mo(110)", "work_function_eV": {"r²SCAN+rVV10": 4.74}}, "AlN": {"is": "AlN(0001), with NH₂ on three in four of the top Al atoms and NH₃ on the rest", "note": "The slab is undoped, so the field of the crystal's spontaneous polarisation isn't screened by carriers. Its lowest empty level lies at its back, which narrows its gap and can take an adsorbate's electron.", "slab's_band_edges_from_the_vacuum_eV": {"r²SCAN+rVV10": {"highest_filled": -5.23, "lowest_empty": -2.35}, "HSE06-D3(BJ)": {"highest_filled": -5.87, "lowest_empty": -2.41}}}}, "precursor_on_the_clean_surfaces": {"Mo(110)": {"cell": "1.12 nm², 64 atoms before the gas, 3×3 k-points and 540 eV", "doubts": ["Some of these results are doubtful; see the notes after them."], "whole_molecule": {"held_by": "4 bonds between its Mo and the face's Mo, 4 bonds between its O and the face's Mo and 5 bonds between its Cl and the face's Mo", "shortest_distances_Å": {"its Mo to the face's Mo": 2.39, "its O to the face's Mo": 1.91, "its Cl to the face's Mo": 2.51}, "its_most_stretched_bond": "Mo–Cl, by 27%", "bader_charge_of_the_bound_molecule_e": -2.42, "binding_energy_eV": {"r²SCAN+rVV10": -5.06, "rev-vdW-DF2": -4.54, "optB88-vdW": -4.52, "spread": "0.54 eV (11%)"}, "vibrations": "calculated", "desorption": {"log10_prefactor_per_second_at_400_C": 17.6, "log10_rate_constant_per_second": {"r²SCAN+rVV10": [-30.1, -19.5, -12.7], "rev-vdW-DF2": [-25.1, -15.5, -9.5], "optB88-vdW": [-24.9, -15.4, -9.4], "spread": [5.2, 4.1, 3.3]}}}, "fastest_reaction_by_r²SCAN+rVV10_at_400_C": {"equation": "MoO₂Cl₂ → MoO₂Cl* + Cl*", "doubts": ["Some of these results are doubtful; see the notes after them."], "sort": "scission of its Mo–Cl bond", "bader_charge_of_the_gas's_atoms_at_its_end_e": -2.71, "reaction_energy_eV": {"r²SCAN+rVV10": -5.98, "rev-vdW-DF2": -5.35, "optB88-vdW": -5.3, "spread": "0.68 eV (11%)"}, "vibrations": "calculated", "notes_on_the_results": {"doubts": ["No barrier was found on the path to its product, so its rate is an upper limit.", "Its reaction energy is that of a lower form of the product, to which no way was calculated."]}}, "other_reactions": [{"equation": "MoO₂Cl₂ → MoOCl* + O* + Cl*, in which further bonds part too", "doubts": ["Some of these results are doubtful; see the notes after them."], "r²SCAN+rVV10": {"reaction_energy_eV": -6.15}, "notes_on_the_results": {"doubts": ["Another proposed path, which might be lower, came to nothing in DFT.", "One of its bonds parts where no saddle was located, so its saddle is that of another stage.", "Bonds other than its own changed too, and the energies include that."]}}], "notes_on_the_results": {"doubts": ["The bound molecule has a bond far longer than in the gas (Mo–Cl, by 27%), so it's only loosely called whole.", "The single point of the bound molecule has a force of 0.18 eV/Å, where the run that made its structure had 0.02. That run had no spin, and the single point has moments."]}}, "AlN": {"cell": "1.00 nm², 144 atoms before the gas, 1×1 k-points and 540 eV", "doubts": ["Some of these results are doubtful; see the notes after them."], "whole_molecule": {"held_by": "1 bond between its Mo and the face's N, 3 hydrogen bonds between its O and the face's H and 3 hydrogen bonds between its Cl and the face's H", "shortest_distances_Å": {"its Mo to the face's N": 1.78, "its O to the face's H": 1.53, "its Cl to the face's H": 2.18}, "its_most_stretched_bond": "Mo–Cl, by 15%", "bader_charge_of_the_bound_molecule_e": -0.87, "binding_energy_eV": {"r²SCAN+rVV10": -0.87, "rev-vdW-DF2": -0.64, "optB88-vdW": -0.75, "HSE06-D3(BJ)": -1.11, "ωB97M-V": -0.66, "spread": "0.47 eV (54%)"}, "vibrations": "calculated and estimated", "desorption": {"log10_prefactor_per_second_at_400_C": 13.4, "log10_rate_constant_per_second": {"r²SCAN+rVV10": [9.6, 10.4, 11.0], "rev-vdW-DF2": [9.9, 10.7, 11.2], "optB88-vdW": [9.8, 10.6, 11.1], "HSE06-D3(BJ)": [8.7, 9.8, 10.5], "ωB97M-V": [8.6, 9.7, 10.3], "spread": [1.3, 1.0, 0.9]}}}, "fastest_reaction_by_r²SCAN+rVV10_at_400_C": {"equation": "N–H* + MoO₂Cl₂ → N–MoO₂Cl* + HCl", "doubts": ["Some of these results are doubtful; see the notes after them."], "sort": "exchange of its Cl with the face's N–H", "lengths_at_its_top_Å": {"N–H, parting": 1.03, "Mo–Cl, parting": 2.46, "Mo–N, forming": 2.08}, "reaction_energy_with_the_by_product_in_the_gas_eV": {"r²SCAN+rVV10": -0.24, "rev-vdW-DF2": -0.18, "optB88-vdW": -0.26, "HSE06-D3(BJ)": -0.52, "ωB97M-V": -0.23, "spread": "0.34 eV (142%)"}, "the_same_with_the_product_settled_to_a_lower_form_which_the_rates_do_not_use_eV": {"r²SCAN+rVV10": -0.38, "rev-vdW-DF2": -0.3, "optB88-vdW": -0.39, "HSE06-D3(BJ)": -0.65, "ωB97M-V": -0.42, "spread": "0.35 eV (92%)"}, "desorption_barrier_of_the_by_product_eV": {"r²SCAN+rVV10": 0.94, "rev-vdW-DF2": 0.84, "optB88-vdW": 0.87, "HSE06-D3(BJ)": 1.0, "ωB97M-V": 0.77, "spread": "0.23 eV (24%)"}, "vibrations": "calculated", "log10_prefactor_per_second_at_400_C": 13.4, "notes_on_the_results": {"doubts": ["Its saddle is very loose, or another motion's.", "At its path's end the HCl has given its proton to another atom, so its desorption energy includes its forming again.", "A path with a saddle 0.17 eV lower was passed over, for its poorer product or its other stages."]}}, "other_reactions": [{"equation": "N–H* + MoO₂Cl₂ → N–MoOCl₂(OH)*", "doubts": ["Some of these results are doubtful; see the notes after them."], "r²SCAN+rVV10": {"earlier_saddle_on_the_way_to_the_bound_molecule_eV": -0.45, "reaction_energy_eV": -1.07}, "notes_on_the_results": {"doubts": ["At 400 °C its product mostly falls back.", "The bound molecule, or a like form of it, lies on its path, past a saddle at -0.45 eV in r²SCAN+rVV10. That saddle counts in the rate from the gas and in desorption, though another way in might be lower. The top that is given is the highest after it, and its vibrations are estimated.", "Its reaction energy is that of a lower form of the product, to which no way was calculated."]}}], "notes_on_the_results": {"doubts": ["2 of the face's protons moved to, or well towards, another atom under the bound molecule. The binding includes that, and no barrier to it was searched for."]}}}, "inhibitor_on_the_clean_surfaces": {"Mo(110)": {"cell": "1.12 nm², 64 atoms before the gas, 3×3 k-points and 540 eV", "whole_molecule": {"held_by": "2 bonds between its O and the face's Mo", "shortest_distances_Å": {"its O to the face's Mo": 2.36}, "its_most_stretched_bond": "C–O, by 3%", "bader_charge_of_the_bound_molecule_e": -0.04, "binding_energy_eV": {"r²SCAN+rVV10": -1.08, "rev-vdW-DF2": -0.92, "optB88-vdW": -0.96, "spread": "0.16 eV (15%)"}, "vibrations": "calculated", "desorption": {"log10_prefactor_per_second_at_400_C": 16.4, "log10_rate_constant_per_second": {"r²SCAN+rVV10": [7.1, 9.2, 10.5], "rev-vdW-DF2": [8.7, 10.4, 11.5], "optB88-vdW": [8.4, 10.2, 11.3], "spread": [1.6, 1.2, 1.0]}}}, "fastest_reaction_by_r²SCAN+rVV10_at_400_C": {"equation": "EtOH → OEt* + H*, by O–H scission", "sort": "scission of its O–H bond", "lengths_at_its_top_Å": {"O–H, parting": 1.18}, "bader_charge_of_the_gas's_atoms_at_its_end_e": -1.13, "reaction_energy_eV": {"rev-vdW-DF2": -2.48, "optB88-vdW": -2.53}, "vibrations": "calculated", "log10_prefactor_per_second_at_400_C": 13.1}, "other_reactions": [{"equation": "EtOH → C₂H₅O* + H*, by C–H scission", "r²SCAN+rVV10": {"reaction_energy_eV": -1.66}}]}, "AlN": {"cell": "1.00 nm², 144 atoms before the gas, 1×1 k-points and 540 eV", "whole_molecule": {"held_by": "1 hydrogen bond between its H and the face's N", "shortest_distances_Å": {"its H to the face's N": 1.91}, "bader_charge_of_the_bound_molecule_e": -0.05, "binding_energy_eV": {"r²SCAN+rVV10": -0.48, "rev-vdW-DF2": -0.42, "optB88-vdW": -0.51, "HSE06-D3(BJ)": -0.45, "ωB97M-V": -0.46, "spread": "0.09 eV (19%)"}, "vibrations": "calculated", "desorption": {"log10_rate_constant_per_second": {"r²SCAN+rVV10": [12.6, "at once", "at once"], "rev-vdW-DF2": ["at once", "at once", "at once"], "optB88-vdW": [12.3, "at once", "at once"], "HSE06-D3(BJ)": [12.8, "at once", "at once"], "ωB97M-V": [12.8, "at once", "at once"]}}}, "fastest_reaction_by_r²SCAN+rVV10_at_400_C": {"equation": "NH₂* + EtOH → OEt* + NH₃", "doubts": ["Some of these results are doubtful; see the notes after them."], "sort": "condensation of its O–H with the face's N–H group", "lengths_at_its_top_Å": {"O–H, parting": 2.09, "H–N, forming": 1.01, "Al–O, forming": 2.1}, "reaction_energy_with_the_by_product_in_the_gas_eV": {"r²SCAN+rVV10": -0.62, "rev-vdW-DF2": -0.56, "optB88-vdW": -0.64, "HSE06-D3(BJ)": -0.53, "ωB97M-V": -0.64, "spread": "0.11 eV (18%)"}, "vibrations": "calculated and estimated", "log10_prefactor_per_second_at_400_C": 13.0, "notes_on_the_results": {"doubts": ["Its top has no imaginary vibration among the atoms that were moved, so it's very flat, or needs more of the face to move."]}}}}, "inhibitor_layers": {"Mo(110)": {"form": "a layer of C₂H₅O from EtOH, held by O–Mo bonds (EtOH → C₂H₅O* + ½ H₂)", "molecules_in_the_cell": 9, "molecules_per_nm2": 5.9, "height_Å": 4.6, "bonds_to_the_face": {"O–Mo": {"for_each_molecule": 2.9, "mean_Å": 2.21}}, "share_of_the_face_hidden_from_above": 0.95, "widest_opening_from_above_Å": 1.1, "widest_opening_with_one_missing_Å": 2.2, "energy_of_adding_the_first_eV": {"r²SCAN+rVV10": -2.02, "rev-vdW-DF2": -1.87, "optB88-vdW": -1.95, "spread": "0.15 eV (7%)"}, "loss_by_heat": {"equation": "C₂H₅O* → C₂H₅* + O*", "doubts": ["Some of these results are doubtful; see the notes after them."], "reaction_energy_eV": {"r²SCAN+rVV10": -0.83, "rev-vdW-DF2": -0.69, "optB88-vdW": -0.66, "spread": "0.17 eV (20%)"}, "vibrations": "calculated and estimated", "log10_rate_of_crossing_its_top_per_molecule_per_second": {"r²SCAN+rVV10": [4.6, 6.6, 7.9], "rev-vdW-DF2": [5.2, 7.1, 8.3], "optB88-vdW": [5.3, 7.2, 8.3], "spread": [0.7, 0.6, 0.4]}, "notes_on_the_results": {"doubts": ["In C₂H₅O* → C₂H₅* + O* nothing was followed to the gas. Its products were reached by no joined path, and may still lie far above their lowest places. So the molecule may decompose nearly as fast as it crosses that top.", "Its reaction energy is that of a lower form of the product, to which no way was calculated.", "The layer is crowded, in that its weakest molecule gains 1.0 eV less than a lone one in r²SCAN+rVV10. Any one molecule's loss can relieve that, so a fast loss may only thin the layer."]}}}, "AlN": {"no_layer": "No layer was built, since by r²SCAN+rVV10 the whole molecule leaves within a second even at 100 °C, and no reaction that was found would leave a lasting product within an hour at 1 kPa and up to 400 °C."}}, "precursor_on_a_full_layer": {"Mo(110)": {"note": "These take the layer as given, though r²SCAN+rVV10 doesn't show it to stay at 250 or 400 or 550 °C.", "cell": "1.54 nm², with 160 atoms in the slab and its layer, 2×2 k-points and a cutoff of 540 eV", "doubts": ["Some of these results are doubtful; see the notes after them."], "whole_molecule": {"held_by": "the charge that it has traded with the surface, with no bond or hydrogen bond, going by distances", "shortest_distances_Å": {"its O to an inhibitor's H": 2.4}, "height_of_its_Mo_above_the_undisturbed_layer's_highest_heavy_atom_Å": 2.3, "bader_charge_of_the_bound_molecule_e": -0.66, "binding_energy_eV": {"r²SCAN+rVV10": -1.24, "rev-vdW-DF2": -1.04, "optB88-vdW": -1.24, "spread": "0.20 eV (16%)"}, "vibrations": "estimated", "desorption": {"log10_prefactor_per_second_at_400_C": 16.4, "log10_rate_constant_per_second": {"r²SCAN+rVV10": [5.8, 8.2, 9.7], "rev-vdW-DF2": [7.8, 9.7, 10.9], "optB88-vdW": [5.9, 8.3, 9.7], "spread": [2.0, 1.5, 1.2]}}}, "notes_on_the_results": {"doubts": ["The whole precursor binds more strongly once it has entered between the inhibitors, which is listed as a reaction.", "The bound precursor is partly or wholly an ion, with no bond to the face or the layer. Such ions repel, so this binding holds only for about one to a cell, and doesn't show that they would fill the sites. No hybrid checked that transfer of charge, which semilocal functionals tend to overstate."]}}}, "precursor_on_a_layer_with_one_molecule_missing": {"Mo(110)": {"note": "These take the layer as given, though r²SCAN+rVV10 doesn't show it to stay at 250 or 400 or 550 °C.", "cell": "1.54 nm², with 152 atoms in the slab and its layer, 2×2 k-points and a cutoff of 540 eV", "not_searched": ["No further reaction was searched, since in the learned potential the precursor reacts freely with the face itself."], "whole_molecule": {"held_by": "bonding of its Mo to the face's Mo, bonding of its O to the face's Mo and bonding of its Cl to the face's Mo", "shortest_distances_Å": {"its Mo to the face's Mo": 2.52, "its O to the face's Mo": 2.0}, "height_of_its_Mo_above_the_undisturbed_layer's_highest_heavy_atom_Å": -1.9, "bader_charge_of_the_bound_molecule_e": -1.97, "binding_energy_eV": {"r²SCAN+rVV10": -4.48, "rev-vdW-DF2": -3.81, "optB88-vdW": -3.86, "spread": "0.67 eV (15%)"}, "vibrations": "estimated", "desorption": {"log10_prefactor_per_second_at_400_C": 18.2, "log10_rate_constant_per_second": {"r²SCAN+rVV10": [-23.9, -14.5, -8.6], "rev-vdW-DF2": [-17.5, -9.5, -4.5], "optB88-vdW": [-18.0, -9.9, -4.8], "spread": [6.4, 5.0, 4.1]}}}, "fastest_reaction_by_r²SCAN+rVV10_at_400_C": {"equation": "MoO₂Cl₂ → MoO₂Cl* + Cl*", "doubts": ["Some of these results are doubtful; see the notes after them."], "sort": "scission of its Mo–Cl bond", "lengths_at_its_top_Å": {"Mo–Cl, parting": 2.79}, "reaction_energy_eV": {"r²SCAN+rVV10": -4.56, "rev-vdW-DF2": -3.88, "optB88-vdW": -3.91, "spread": "0.68 eV (15%)"}, "vibrations": "from the clean face and estimated", "log10_prefactor_per_second_at_400_C": 13.2, "notes_on_the_results": {"doubts": ["By r²SCAN+rVV10 at 400 °C its product mostly falls back, so its rate rests on the assumed further step, and would be higher if that is quicker, as when its parts move apart on the metal or one of them desorbs.", "Its saddle wasn't followed down to the reactants and the products.", "The search met a form of the layer that lies 0.16 eV below the one that it was given, and its energies count from that."]}}, "notes_on_the_results": {"doubts": ["The search met a form of the layer that lies 0.16 eV below the one that it was given, and its energies count from that."]}}}, "comparison": {"about": "These are calculated steps on ideal slabs, and no forecast of whether or where a film grows, even where the methods agree. A rule that we built on such steps called 22 of 50 published cases of selective deposition rightly (44%), where always saying “no selectivity” gets 25. What follows comes from the same states as the rates above. The precursor's uptake is how often an empty site gains it for at least a second. Where the bound molecule stays that long, every collision is assumed to count, less any that a calculated saddle before that state turns back. Otherwise it's the collisions times the chance of its likeliest reaction that leaves its central atom there. It has a range where a product can fall back or carry that atom off, or where the whole molecule, if it ignored its neighbours, would fill most sites but leaves within a second, as the further step that uses that state up takes a second or no time. Where r²SCAN+rVV10 has a by-product leave within that second, its calculated exit is the further step, and gives no range. By our own criterion the inhibitor stays where a lone molecule takes the layer's form within 100 s at 100 Pa, and then can't return to the gas within a second. A form that loses an H to a metal, or an acidic one to a bare metallic nitride's N or a metal's adsorbed O (whose hop to the metal is assumed), stays instead unless it's over 0.2 eV uphill in free energy, with that H adsorbed or gone as H₂ at 0.1 Pa, and always where we lack the H's energy. The layer is then taken to be complete, unless heat removes one of its molecules, or takes one over the top of a scission on a metal (other than a β hydrogen's), within a second, which may only thin it, and the precursor then has no rate. Nor has it where a form that wouldn't last crosses such a top, or loses one of two fragments other than H, sooner than it returns to the gas. Otherwise, where no form stays the surface is taken to be clean, though a few molecules may still break there, and where only another form does, whose layer wasn't calculated, the precursor has no rate. A layer is full by our own cut-off on what a further molecule gains, and a missing molecule's site is as it was before the inhibitor came. Further bonds, cross-links and reactions of a molecule's leftover ligands are left out, and only a few sorts of loss were searched. A form that has given off a by-product is assumed not to return, though on a hydroxylated oxide it might, by taking a neighbouring OH's proton.", "the_inhibitor's_fate": {"Mo(110)": {"r²SCAN+rVV10": ["thins or decomposes", "thins or decomposes", "thins or decomposes"], "rev-vdW-DF2": ["thins or decomposes", "thins or decomposes", "thins or decomposes"], "optB88-vdW": ["thins or decomposes", "thins or decomposes", "thins or decomposes"]}, "AlN": {"r²SCAN+rVV10": ["reacts too slowly to stay", "reacts too slowly to stay", "reacts too slowly to stay"], "rev-vdW-DF2": ["reacts too slowly to stay", "reacts too slowly to stay", "reacts too slowly to stay"], "optB88-vdW": ["reacts too slowly to stay", "reacts too slowly to stay", "reacts too slowly to stay"], "HSE06-D3(BJ)": ["reacts too slowly to stay", "reacts too slowly to stay", "reacts too slowly to stay"], "ωB97M-V": ["reacts too slowly to stay", "reacts too slowly to stay", "reacts too slowly to stay"]}}, "log10_of_the_precursor's_uptake_on_Mo(110)_over_that_on_AlN": {"without the inhibitor": {"r²SCAN+rVV10": ["2.1 to 5.4", "2.9 to 5.5", "3.4 to 5.5"], "rev-vdW-DF2": ["3.9 to 7.1", "4.4 to 6.8", "4.6 to 6.6"], "optB88-vdW": ["3.0 to 6.0", "3.7 to 5.9", "4.0 to 5.9"], "spread": [1.8, 1.5, 1.2]}}, "at_400_C": {"the inhibitor": "By r²SCAN+rVV10, on Mo(110) the inhibitor thins or decomposes, and on AlN it reacts too slowly to stay. On Mo(110) heat breaks up a better-held molecule of the layer in very roughly 10^-7 s (C₂H₅O* → C₂H₅* + O*, -0.8 eV), though its fragments may rejoin. What that leaves can differ from the calculated gap.", "without the inhibitor": "By r²SCAN+rVV10, on Mo(110) the precursor binds by 5.1 eV and stays, and is assumed to be taken up at every collision, which is an upper limit, as any barrier on its way in is left out. On Mo(110) its bound state already has a bond far longer than in the gas, and so is partly reacted. On AlN the precursor is taken up by reacting (N–H* + MoO₂Cl₂ → N–MoO₂Cl* + HCl), at about 10^-1 s⁻¹, or at about 10^1 s⁻¹ if the product of another path (N–H* + MoO₂Cl₂ → N–MoOCl₂(OH)*), which can fall back, is used up at once. On AlN part of that reaction's way has no calculated top, so the rate may be too high. On AlN that reaction may have an easier way than the one that is given, so the rate may be too low. Its calculated uptake is at least tenfold faster on Mo(110) by all 3 methods."}}, "run_times": {"about": "Measured hours of all the calculations that this pair draws on, most of which other records share. A card is a GPU.", "programs": ["dft", "dft", "PET-MAD-S 1.6.0", "simple-dftd3 1.7"], "r²SCAN+rVV10": {"core_hours": 1437.4, "card_hours": 0.24}, "rev-vdW-DF2": {"core_hours": 197.8}, "optB88-vdW": {"core_hours": 194.76}, "HSE06-D3(BJ)": {"core_hours": 1.02, "card_hours": 0.07}, "ωB97M-V": {"core_hours": 5.18, "card_hours": 0.13}, "searches, and other runs": {"core_hours": 589.3, "card_hours": 0.23}}}